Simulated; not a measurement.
{"formula": "BaCuTaS4", "space_group": "P2_1/m", "property": "effective masses", "method": {"name": "r²SCAN+rVV10 without spin–orbit coupling or phonons, as the bare bands' conductivity masses, averaged over each edge's carriers at 300 K", "program": "The DFT code and BoltzTraP2 26.3.1", "known_error": "In our tests against HSE06 with spin–orbit coupling, r²SCAN's mean masses were 8% off for the electrons of 12 semiconductors and 13% off for the holes of nine, which were mostly too light."}, "notes": ["A carrier's mass is the harmonic mean over directions.", "The distance to the next band is the least at one k-point, among the states within 0.1 eV of the edge.", "Coordinates of k are in the reciprocal axes of the conventional cell.", "The remaining notes are on the crystal's structure and ground state.", "r²SCAN+rVV10 puts Cu's and Ag's filled d levels too high, so such a compound's gap is typically 0.6 to 1.1 eV too narrow, and can close."], "structure": {"cell": {"a": 5.49, "b": 7.136, "c": 9.16, "beta": 107.48}, "sites": [["Ba", "2e", 0.1905, 0.25, 0.355], ["Cu", "2e", 0.6507, 0.25, 0.7896], ["Ta", "2e", 0.1531, 0.25, 0.7921], ["S", "2e", 0.0059, 0.25, 0.9964], ["S", "2e", 0.7979, 0.25, 0.5767], ["S", "4f", 0.3885, 0.5074, 0.7795]], "relaxed_in": "r²SCAN+rVV10", "starting_structure": "a calculated one from the Alexandria database"}, "values": {"electron_mass_mₑ": 1.0, "electron_masses_by_direction_mₑ": {"normal to the bc plane": 0.5, "along b": 1.4, "along c": 4.5}, "electron_density_of_states_mass_mₑ": 1.7, "effective_density_of_conduction_states_at_300_K_per_cm3": 5.5e+19, "conduction_bottom_at": "zone-boundary point k = (0, 0, 0.5)", "distance_to_the_next_conduction_band_eV": 0.24, "hole_mass_mₑ": 1.2, "hole_masses_by_direction_mₑ": {"along b": 0.59, "at 4° from a": 2.0, "at 4° from the normal to the ab plane": 4.1}, "hole_density_of_states_mass_mₑ": 1.7, "effective_density_of_valence_states_at_300_K_per_cm3": 5.3e+19, "valence_top_at": "zone-boundary point k = (0.5, 0, 0)", "distance_to_the_next_valence_band_eV": 0.21}, "ground_state": {"method": "r²SCAN+rVV10", "program": "dft", "energy_above_hull_meV_per_atom": 68, "magnetic_order": "none"}, "run_times": {"this_property": ["r²SCAN+rVV10 single point with band energies, 5 runs (14 atoms, 36 k-points): from 10 s (bands at 56 k-points) to 24 s (bands at 320 k-points) on 16 vCPUs (AMD EPYC), summing to 97 s.", "r²SCAN+rVV10 single point with band energies (14 atoms, 36 k-points, bands at 10 k-points): 11 s on 4 vCPUs (AMD EPYC).", "BoltzTraP2, band interpolation and Boltzmann transport (14 atoms, 5 bands, 567 irreducible k-points): 23 s on 4 vCPUs (Intel Xeon).", "Together these used 28 vCPU-minutes."]}}